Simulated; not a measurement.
{"formula": "BaPdScSe3", "space_group": "P2_1/m", "property": "optical response and colour of a metal", "method": {"name": "r²SCAN+rVV10", "program": "dft", "known_error": "In our tests on 21 metals, its reflectance near 633 nm missed the measured one by 4 percentage points in the median, but by 19 to 28 in copper, TiN and AuAl₂, and in an earlier test by 38 in VN."}, "notes": ["The spectrum is that of independent particles, without local fields or spin–orbit coupling. The free electrons' damping isn't calculated, but taken as 0.1 eV. The transitions between bands are smeared by 0.1 eV, and their lifetimes, which would smooth peaks and dips, are left out.", "A reflectance is a flat surface's at normal incidence, and the colour is that of its mirror reflection in daylight. They and ε are means over polarisations. The film is free-standing and has that mean ε, and the sunlight is AM1.5G. The sphere is far smaller than the wavelength, and a value for a range is a mean over photon energy.", "The lowest plasmon is taken as the first energy at which ε₁ rises through zero with an ε₂ under 2, or under 5 if that zero is sharp. The strongest peak of energy loss can lie far higher. Over 8 eV ε₁ often grazes zero, so the plasmon can be many eV wide, and another zero could have counted. Its energy hasn't been tested against measurement."], "structure": {"cell": {"a": 8.36, "b": 4.033, "c": 9.325, "beta": 107.25}, "sites": [["Ba", "2e", 0.2101, 0.25, 0.2491], ["Pd", "2e", 0.0972, 0.25, 0.5774], ["Sc", "2e", 0.6809, 0.25, 0.1543], ["Se", "2e", 0.1091, 0.25, 0.8689], ["Se", "2e", 0.544, 0.25, 0.8511], ["Se", "2e", 0.7445, 0.25, 0.4553]], "relaxed_in": "r²SCAN+rVV10", "starting_structure": "a calculated one from the Alexandria database"}, "values": {"unscreened_plasma_energy_of_free_electrons_eV": 1.69, "least_unscreened_plasma_energy_over_polarisations_eV": 0.9, "polarisation_of_plasmon_and_onset": "in the direction in which the crystal conducts best", "lowest_plasmon_eV": 13.31, "interband_onset_eV": null, "reflectance_percent": {"450 nm": 32, "550 nm": 29, "633 nm": 25, "650 nm": 24}, "permittivity_at_633_nm": {"ε1": 8.4, "ε2": 2.0}, "interband_ε2": {"0.5 eV": 9.7, "0.75 eV": 3.7, "1 eV": 2.6, "1.25 eV": 3.0, "1.5 eV": 1.9, "2 eV": 2.0, "3 eV": 6.9, "5 eV": 6.3}, "colour_CIELAB": {"L*": 61, "a*": -5, "b*": -5, "C*": 7}, "sunlight_absorbed_by_an_opaque_piece_percent": 73, "daylight_through_a_10_nm_film_percent": 60, "width_of_hyperbolic_range_eV": 0.33, "absorption_of_a_small_sphere_in_water_um2_per_um3": {"400 to 700 nm": 8.1, "700 to 1350 nm": 5.3}, "mean_interband_ε2_from_800_to_2500_nm": 3.5}, "ground_state": {"method": "r²SCAN+rVV10", "program": "dft", "energy_above_hull_meV_per_atom": 59, "magnetic_order": "none"}, "notes_on_the_results": {"notes": ["The free electrons' plasma energy is 1.69 eV (2.5 along b, 1.1 perpendicular to the ab plane and 0.9 along a). The plasmon is given for light polarised in the direction in which the crystal conducts best. That polarisation's ε₁ first rises through zero at 1.08 eV, but with an ε₂ of 2.3 that is too damped to count as a plasmon. With such a loss a zero counts only if its width is under a fifth of its energy, and this one's width is 0.23 eV, which depends on the assumed damping. The lowest zero that is sharp, or has little loss, is the plasmon at 13.31 eV.", "Up to 8 eV, the mean ε₂ of the transitions between bands has local peaks of 8.1 at 2.7 eV and 7.2 at 4.1 eV. For light polarised in the direction in which the crystal conducts best, the ε₂ of the transitions between bands is already over 1 at 0.3 eV, the lowest energy that is looked at, so no onset is given. A clear window, in which it stays under 1 just above the plasmon, is looked for only where the plasmon lies under 5 eV.", "Between 0.5 and 5 eV, a small sphere of it in water absorbs with its most prominent peak at 0.96 eV, where its cross-section for each volume is 13 μm² per μm³ and ε is −2.9 + 3.0i for the polarisation that absorbs most. By 5 eV that cross-section has risen further, to 37. The sphere's plasmon needs ε₁ near −3.5 and a small ε₂.", "From 0.62 eV to 0.95 eV the crystal is hyperbolic: ε₁ is negative for one polarisation and positive for another, and in both larger in size than ε₂. The loss matters least at 0.66 eV, where ε is −14 + 9.3i along b and 3.9 + 2.6i nearly perpendicular to the bc plane. Its lower end is set by the positive ε₁, and just beyond it ε is 2.7 + 3.0i at 5° from a. Its upper end is set by the negative ε₁, and just beyond it ε is −2.9 + 3.0i along b."]}, "run_times": {"this_property": ["r²SCAN+rVV10 single point with independent-particle optics (12 atoms, 192 k-points, 96-point k-mesh for the optics, 202 bands, k·p interpolation between the k-points): 29 s on 16 vCPUs (AMD EPYC)."]}}